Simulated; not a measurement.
{"formula": "Sc2TeSe", "space_group": "R3m", "property": "surface energy and work function", "of": {"face": "(0 1 -1 2)", "terminations": ["Te, with Sc at 0.48 Å beneath it as cut", "Sc, with Se at 0.59 Å, Sc at 1.21 Å and Te at 1.68 Å beneath it as cut"]}, "method": {"name": "r²SCAN on a slab", "program": "dft", "known_error": "In our r²SCAN tests, work functions were 0.2 eV too low on average and up to 0.7 (37 faces of 16 crystals), and five elements' mean surface energies within 21% of measurement; compounds' are untested."}, "notes": ["The surface stress is rough: in our test on one face of a metal, it went from 0.8 to 1.9 N/m with the mesh and the thickness.", "The cut breaks 7.1 Sc–Se (2.68 to 2.74 Å) and 7.1 Sc–Te (2.95 to 2.99 Å) bonds per nm², for the two new faces together.", "The slab's two sides differ, so its energy and stress are their means, and any pair of numbers is in the order of the terminations.", "The slab is bare and stoichiometric. A learned potential (PET-OMat) chose its cut and starting positions, from which r²SCAN relaxed it, with its middle held. A reconstruction may have been missed, and no other thickness was tried.", "The values leave out spin–orbit coupling."], "caution": "The crystal's structure or ground state is in some doubt; see the notes after the results.", "structure": {"cell": {"a": 3.899, "c": 20.664}, "sites": [["Sc", "3a", 0, 0, 0], ["Sc", "3a", 0, 0, 0.1879], ["Te", "3a", 0, 0, 0.4258], ["Se", "3a", 0, 0, 0.5966]], "relaxed_in": "r²SCAN", "starting_structure": "a calculated one from the Alexandria database", "slab": {"atoms": 20, "thickness_A": 16.0, "surface_cell": {"a": 3.9, "b": 7.25, "gamma": 90.0}}}, "values": {"mean_surface_energy_J_per_m2": 0.72, "work_function_eV": [3.82, 2.8], "mean_tensile_surface_stress_averaged_over_directions_N_per_m": 0.4, "outer_atoms_move_out_from_slab_middle_A": [{"Te": 0.14}, {"Sc": -0.47}]}, "ground_state": {"method": "r²SCAN", "program": "dft", "energy_above_hull_meV_per_atom": 43, "magnetic_order": "none"}, "notes_on_the_results": {"notes": ["The remaining notes are on the crystal's structure and ground state.", "The crystal lies 43 meV per atom above another structure of this formula, one built by analogy with a form of Sc₂CTe, in space group P6_3/mmc.", "The ground state's bands, in r²SCAN, touch or overlap only slightly, and that functional can close a real gap."]}, "run_times": {"this_property": ["The learned potential PET-OMat, first guess at the structure, which DFT may not use (4 atoms): 14 s on 4 vCPUs (AMD EPYC).", "The learned potential PET-OMat, screening and relaxations of candidate slabs, 3 runs (at most 112 atoms): from 29 s (1 face) to 80 s (12 faces) on 16 vCPUs (AMD EPYC), summing to 2.6 min.", "r²SCAN relaxation in a fixed cell, 4 runs (cell with vacuum): from 40 s to 73 s (both of those: 20 atoms, 50 k-points, 5 steps) on 16 vCPUs (AMD EPYC), summing to 3.8 min.", "r²SCAN single point, 4 runs (cell with vacuum): from 47 s (24 atoms, 84 k-points) to 84 s (20 atoms, 112 k-points) on 16 vCPUs (AMD EPYC), summing to 4.2 min.", "r²SCAN single point, 3 runs (4 atoms): from 82 s (2,100 k-points) to 88 s (2,352 k-points) on 4 vCPUs (AMD EPYC), summing to 4.2 min.", "Together these used 3.1 vCPU-hours.", "These runs were for 4 cuts of its faces together."]}}